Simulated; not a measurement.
{"formula": "CsNa2TiBr6", "space_group": "P1", "property": "refractive index and optical absorption", "method": {"name": "r²SCAN+U+rVV10 by independent particles, moved to HSE06's gap, without excitons, local fields, phonons or spin–orbit coupling", "program": "dft", "known_error": "We have no test on magnets, and in our tests on 54 other crystals with direct gaps over 1.2 eV, it missed the refractive index measured below the gap by 3% on average."}, "notes": ["In a magnet one shift for all transitions is crude, and those within an ion's own shell, which colour many such crystals, are missing.", "The onsets share the error of HSE06's gap. In our tests on 44 magnetic insulators of 3d metals, HSE06 missed the measured gap, mostly an edge of absorption, by 0.7 eV on average, and was usually too wide.", "Coordinates of k are in the reciprocal axes of the conventional cell.", "The remaining notes are on the crystal's structure and ground state.", "In our tests on five chlorides and bromides, the gap in r²SCAN with a U was up to 1.5 eV too narrow.", "r²SCAN+U+rVV10 can choose the wrong magnetic order, or give one to a crystal that really has none.", "A U can give moments to a compound with one d electron that really has none, as it does the metal SrVO₃, and VO₂, whose ions really pair."], "caution": "Some of these results are doubtful; see the notes after them.", "structure": {"cell": {"a": 7.352, "b": 7.36, "c": 7.949, "alpha": 62.69, "beta": 62.6, "gamma": 60.2}, "sites": [["Cs", "1a", 0, 0, 0], ["Na", "1a", 0.2087, 0.2029, 0.3783], ["Na", "1a", 0.7323, 0.7409, 0.7884], ["Ti", "1a", 0.5485, 0.5489, 0.3525], ["Br", "1a", 0.1675, 0.7601, 0.5694], ["Br", "1a", 0.423, 0.5189, 0.1122], ["Br", "1a", 0.4851, 0.1711, 0.5754], ["Br", "1a", 0.5187, 0.9447, 0.1114], ["Br", "1a", 0.7602, 0.4911, 0.573], ["Br", "1a", 0.9451, 0.4239, 0.1125]], "relaxed_in": "r²SCAN+U+rVV10 (U = 1.4 eV on Ti)", "starting_structure": "a calculated one from the Alexandria database"}, "values": {"refractive_index_at_long_wavelengths": 1.79, "electronic_permittivity": 3.22, "refractive_index_at_589_nm": 1.84, "refractive_index_at_589_nm_by_polarisation": {"at 25° from b": 1.83, "at 21° from a": 1.84, "at 13° from c": 1.86}, "birefringence_at_long_wavelengths": 0.026, "birefringence_at_589_nm": 0.035, "abbe_number": null, "onset_of_direct_absorption_at_1_per_μm_eV": 2.84, "onset_above_band_gap_eV": 0.2, "onset_of_direct_absorption_at_10_per_μm_eV": 4.3, "direct_absorption_at_589_nm_per_μm": 0, "efficiency_of_an_ideal_solar_cell_0.5_μm_thick_by_direct_absorption_percent": 2.7}, "ground_state": {"method": "r²SCAN+U+rVV10", "program": "dft", "energy_above_hull_meV_per_atom": 78, "magnetic_order": "ferromagnetic", "kind_of_order_is_decided_in_this_method": false}, "notes_on_the_results": {"notes": ["Every transition is moved up by 0.96 eV, which makes the least direct gap 2.66 eV, as in HSE06. That is also its band gap, to within 0.02 eV.", "The transition across r²SCAN+U+rVV10's least direct gap, at a point near k = (0.17, 0.5, −0.07), is forbidden or nearly so: its Kane energy 2|p|²/m is under 0.01 eV. No transition at that point up to 3.0 eV higher has a mean Kane energy of 1 eV.", "Some polarisation reaches 1 per μm at 2.81 eV, but from 2.98 to 3.66 eV none does, and only at 3.73 eV do they all. The first polarisation lies at 43° from b and the last at 53° from b, 49° apart. In between, the strongest absorption falls back to 0.00 per μm, at 3.18 eV.", "Up to 10 eV, the mean ε₂, smoothed by 0.1 eV, has peaks of 2.1 at 6.3 eV, 2.1 at 7.4 eV and 3.3 at 8.6 eV.", "The mean index rises by 0.0456 from 656 to 486 nm, for an Abbe number of 18.5, which doesn't count, since the crystal absorbs at or near those wavelengths.", "Sunlight (AM1.5G) offers 4.6 mA/cm² above the band gap of 2.64 eV, of which a film 500 nm thick on a mirror, with no reflection at its front, absorbs 1.3. With only the radiative loss of a perfect absorber with that gap, a film's efficiency would be 2.7%.", "A weaker band lies below the main absorption, and the onset at 1 per μm may be either's.", "The remaining notes are on the crystal's structure and ground state.", "The magnetic order is undecided, since the lowest states are too close to rank with confidence. The spins lie 7.4 Å or more apart and hardly couple, so they would be paramagnetic at all but the lowest temperatures.", "The gap depends on the order: in r²SCAN+U+rVV10 and on the same k-points, another state, with opposed spins and no net moment, has a gap that is 0.10 eV wider."]}, "run_times": {"this_property": ["HSE06 single point with band energies (10 atoms, 3×3×3 k-mesh, bands at 9 k-points, spin-polarised): 2.8 min on 16 vCPUs (Intel Xeon).", "r²SCAN+U+rVV10 single point with independent-particle optics (10 atoms, 144 k-points, 36-point k-mesh for the optics, 102 bands, k·p interpolation between the k-points, spin-polarised): 68 s on 16 vCPUs (Intel Xeon).", "r²SCAN+U+rVV10 single point with independent-particle optics (10 atoms, 144 k-points, 1 k-point for the optics, 25 empty bands, spin-polarised): 3.0 min on 16 vCPUs (Intel Xeon).", "Together these used 1.9 vCPU-hours."]}}